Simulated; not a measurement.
{"formula": "Mg2AgGa3", "space_group": "Fmmm", "property": "relaxed structure and formation energy", "method": {"name": "r²SCAN", "program": "dft", "known_error": "On alloys and other crystals with few anions or none in our tests, it missed measured formation enthalpies by 0.05 eV per atom and volumes by 1.5% on average. Its competing phases and elements may have used any of our builds. Put on one zero, their energies agreed within 0.13 meV per atom in nine of ten, but about one magnetic run in fifty ended in another state."}, "notes": ["A learned potential took the relaxation's first steps, and DFT finished it. No distortion of lower symmetry was looked for, except any that an order of spins or orbitals brings, so the crystal may be unstable against one.", "The hull is built from a list of measured and predicted phases of these elements, in the same method. Most of those were relaxed by a learned potential and then loosely by DFT, which in a few left the potential's cell as it was.", "In our tests the cohesive energies of 22 transition metals missed by 0.4 eV per atom on average, and a compound carries its elements' errors in proportion.", "The states at the Fermi level are averaged over about 0.1 eV.", "A label such as Mg1 counts that element's sites, in the structure's order.", "The formation energy is relative to hcp Mg, fcc Ag and α-Ga."], "values": {"formation_energy_eV_per_atom": -0.115, "energy_above_hull_meV_per_atom": 39, "cohesive_energy_eV_per_atom": 2.58, "band_gap_eV": 0.0, "states_at_fermi_level_per_eV_per_atom": 0.32, "unenhanced_sommerfeld_coefficient_mJ_per_K2_per_mol_of_atoms": 0.76, "density_g_per_cm3": 5.58, "volume_Å3_per_atom": 18.15, "magnetic_order": "none", "dimensions_of_bonding": 3, "is_polar": false, "nearest_neighbours_Å": {"Ga–Ga": 2.52, "Ag–Ga": 2.58, "Mg–Ga": 2.99, "Mg–Ag": 3.01}, "neighbours": {"Mg1": "4 Ag at 3.01 Å, 8 Ga (4 at 3.02 and 4 at 3.04 Å) and 2 Mg at 3.21 Å", "Mg2": "10 Ga (2 at 2.99, 4 at 3.01 and 4 at 3.03 Å), 2 Ag at 3.01 Å and 2 Mg at 3.14 and 3.29 Å", "Ag": "5 Ga (3 at 2.58 and 2 at 3.21 Å) and 6 Mg at 3.01 Å", "Ga1": "2 Ga at 2.52 Å, 3 Ag (1 at 2.58 and 2 at 3.21 Å) and 6 Mg (2 at 2.99 and 4 at 3.04 Å)", "Ga2": "4 Ga (1 at 2.52, 1 at 2.54 and 2 at 3.21 Å), 1 Ag at 2.58 Å and 6 Mg (2 at 3.01, 2 at 3.02 and 2 at 3.03 Å)"}, "lowest_mixture_of_other_formulas": [{"formula": "Mg2Ga5", "space_group": "I4/mmm", "share_of_atoms": 0.583, "formation_energy_eV_per_atom": -0.137, "structure_is_from": "the Materials Project"}, {"formula": "MgAgGa", "space_group": "P-62m", "share_of_atoms": 0.25, "formation_energy_eV_per_atom": -0.156, "structure_is_by_analogy": true}, {"formula": "MgAg", "space_group": "Pm-3m", "share_of_atoms": 0.167, "formation_energy_eV_per_atom": -0.211, "structure_is_from": "the Materials Project"}], "energy_above_that_mixture_meV_per_atom": 39}, "structure": {"cell": {"a": 6.422, "b": 8.875, "c": 15.286}, "sites": [["Mg", "8f", 0.25, 0.25, 0.25], ["Mg", "8g", 0.2441, 0, 0], ["Ag", "8i", 0, 0, 0.1682], ["Ga", "8i", 0, 0, 0.3367], ["Ga", "16m", 0, 0.2485, 0.4171]], "relaxed_in": "r²SCAN", "before_relaxation": {"source": "a calculated one from the Alexandria database", "space_group": "Fmmm", "cell": {"a": 6.324, "b": 9.068, "c": 15.665}, "sites": [["Mg", "8f", 0.25, 0.25, 0.25], ["Mg", "8g", 0.2463, 0, 0], ["Ag", "8i", 0, 0, 0.1689], ["Ga", "8i", 0, 0, 0.3373], ["Ga", "16m", 0, 0.2497, 0.417]]}}, "notes_on_the_results": {"notes": ["Another structure of this formula, one from Alexandria in space group Pmm2, lies 1 meV per atom below the crystal, which counts as a tie, and has nearly the same volume.", "No moments survive from a start with parallel spins."]}, "run_times": {"relaxation_and_ground_state": ["The learned potential PET-MAD, first guess at the structure, which DFT may not use (12 atoms): 19 s on 4 vCPUs (Intel Xeon).", "r²SCAN single point, 4 runs (12 atoms): from 12 s (189 k-points, light settings) to 30 s (384 k-points) on 4 vCPUs (Intel Xeon), summing to 79 s.", "r²SCAN relaxation, 2 runs (12 atoms): 20 s (384 k-points, 6 steps) and 29 s (189 k-points, 8 steps) on 16 vCPUs (Intel Xeon).", "r²SCAN single point with band energies (12 atoms, 245 k-points, bands at 183 k-points): 20 s on 16 vCPUs (Intel Xeon).", "Together these used 25 vCPU-minutes."]}}